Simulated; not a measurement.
{"formula": "BaCo2(PO4)2", "space_group": "P-3", "property": "magnetic ground state among collinear orders", "method": {"name": "r²SCAN+U (U = 2.3 eV on Co)", "program": "dft", "known_error": "On oxides and halides with a U in our tests, it told rightly whether a magnet has a net moment or is an antiferromagnet in 158 of 184, missed measured ordered moments by 0.3 μB on average, and gave an order to 10 of 11 that really have none. Its competing phases and elements may have used one too. Put on one zero, their energies agreed within 0.13 meV per atom in nine of ten, but about one magnetic run in fifty ended in another state."}, "notes": ["The moments are spins alone, and a site's is that within a sphere whose radius is about 0.4 of its atom's shortest bond.", "A label such as O2 counts that element's sites, in the structure's order.", "A real form can lie above another if it is made at high pressure or temperature. DFT can also misrank two forms, as r²SCAN puts rutile above anatase, and hcp Co above bcc.", "In our tests on oxides, the gap in r²SCAN with a U missed measured ones by 0.5 eV on average, and was about as often too wide as too narrow."], "caution": "Some of these results are doubtful; see the notes after them.", "values": {"magnetic_order": "antiferromagnetic", "kind_of_order_is_decided_in_this_method": true, "net_moment_μB_per_formula_unit": 0.0, "site_moments_μB": {"Co": [2.5, -2.5], "O2": [0.04, -0.04]}, "list_of_orders": [{"order": "the ground state's order (spins opposed in all of the Co–Co pairs at 4.38 Å and all at 5.87 Å)", "energy_meV_per_magnetic_atom": -2.1}, {"order": "spins opposed in all of the Co–Co pairs at 4.38 Å and none at 5.87 Å", "energy_meV_per_magnetic_atom": -2.1}, {"order": "spins opposed in 2/3 of the Co–Co pairs at 4.38 Å and 2/3 at 5.87 Å", "energy_meV_per_magnetic_atom": -1.8}, {"order": "spins opposed in 2/3 of the Co–Co pairs at 4.38 Å and 1/3 at 5.87 Å", "energy_meV_per_magnetic_atom": -1.8}, {"order": "parallel spins", "energy_meV_per_magnetic_atom": 0}]}, "structure": {"cell": {"a": 5.341, "c": 8.11}, "sites": [["Ba", "1a", 0, 0, 0], ["Co", "2d", "1/3", "2/3", 0.3083], ["P", "2d", "1/3", "2/3", 0.7287], ["O", "2d", "1/3", "2/3", 0.5432], ["O", "6g", 0.0381, 0.4302, 0.7979]], "relaxed_in": "r²SCAN+U (U = 2.3 eV on Co)", "starting_structure": "a calculated one from the Materials Project"}, "ground_state": {"method": "r²SCAN+U", "program": "dft", "energy_above_hull_meV_per_atom": 24}, "notes_on_the_results": {"notes": ["By their coarse meshes of k-points, the list's energies can be several meV off.", "The crystal lies 24 meV per atom above another structure of this formula, a measured one (COD 2007824) in space group R-3.", "Spins are opposed in all of the Co–Co pairs at 4.38 Å and in none at 5.34 Å. The spins form alternating (001) layers, 3.1 to 5.0 Å apart.", "This is the lowest state found from nine collinear starts. The list's distances and energies, per Co, are from rougher runs with fewer k-points, on the structure relaxed from parallel spins. With the full k-points, and relaxed only where that promised a gain, this state lies 2.1 meV per Co below parallel spins. Relaxing this order promised next to no gain, so its structure is the one to which the parallel start relaxed. The list leaves out further states, from −1.1 up.", "The electrons with a U may settle in several states, and this is the lowest that a search found in this cell."]}}